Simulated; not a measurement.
{"material": "Ge/Al₀.₉₃₇₅Ga₀.₀₆₂₅As₀.₉₃₇₅Sb₀.₀₆₂₅ on Ge(110)", "family": "junctions between semiconductors of different families", "design": {"substrate": "Ge", "face": "110", "first": "Ge", "second": "Al0.9375Ga0.0625As0.9375Sb0.0625"}, "junction": "Ge/Al₀.₉₃₇₅Ga₀.₀₆₂₅As₀.₉₃₇₅Sb₀.₀₆₂₅ on Ge(110)", "substrate": "Ge", "face": "110", "method": "VASP. Each layer is strained to the substrate's lattice and relaxed in r²SCAN+rVV10. Its band edges are HSE06's, plus the shift that spin–orbit coupling gives the valence edge in r²SCAN. A superlattice of the two, relaxed in r²SCAN, lines them up. An alloy's conduction edge is the centre of its lowest unfolded valley. Its valence edge comes from the centre of its cell's three top levels, split again by the standard three-band formula, with its parents' calculated splitting under this strain and the cell's own strength of spin–orbit coupling.", "check_against_measurements": {"summary": "Against 14 measured junctions between families, the barrier for holes missed by 0.38 eV on average and by up to 0.75. Ten have germanium or its tin alloy as one side, six of them from one laboratory, and all ten steps came out too large in size. Only two join a III–V to a II–VI, and both came out about 0.2 eV too small. The other two, with silicon and copper chloride, came out 0.6 eV too small, and silicon-rich layers were left out of these rules after that was seen. Ten were measured on (001), where the offset depends on the interface's make-up, and all were calculated on (110). Barriers for electrons missed by 0.34 on average, their changes were no better than predicting none, and the gaps weren't scored.", "properties": {"barrier for holes": {"bar": "missed, with values 0.38 eV off on average against a bar of 0.34, though its error in a change is 0.17 where predicting no change has 0.49", "least_change_taken_as_resolved": "0.65 eV"}}, "failed": {"barrier for electrons": "an error in a change of 0.34 eV, against a bar of 0.17 and 0.33 for predicting no change"}}, "limits": "The atoms are at rest and the interfaces abrupt. Each layer is taken as coherent and uniform, whether or not it could be grown so. This method's gaps are mostly too small, by up to about 0.3 eV in cubic III–V compounds, 0.5 in cubic II–VI ones and 0.9 in ZnO, so it can close a narrow gap that is really open. Real interfaces between families mix and dope each other, which is left out. Against the centre of the top levels in cells of 256 atoms, in r²SCAN without spin–orbit coupling, an alloy's valence edge was mostly within 0.04 eV, but up to 0.12 too low in alloys of very unlike anions, whose highest, partly localised level lay up to 0.18 above it. The small cell also mixes the valleys, so the conduction edge can lie 0.3 eV above the cell's lowest level, and is then uncertain by about 0.1.", "definition": "A barrier is the step in energy that a carrier meets in passing from the first layer into the second, as the mean of the superlattice's two interfaces. For electrons it is the second layer's conduction edge less the first's, and for holes the first layer's valence edge less the second's.", "barriers_eV": {"HSE06": {"electrons": -0.002, "holes": 1.055}, "HSE06 with spin–orbit coupling": {"electrons": -0.002, "holes": 1.052}}, "alignment_as_calculated": "of type II, with electrons in the second layer and holes in the first, whose edges lie 0.71 eV apart, though its smaller barrier is near enough to zero for the method's error to change the type", "first_layer": {"material": "Ge", "cell": "four atoms", "unstrained_a_by_Vegards_law_A": 5.65, "mean_strain_in_plane_percent": 0.0, "strain_along_growth_axis_percent": -0.0, "mean_tensile_stress_in_plane_GPa": -0.1, "mean_bond_lengths_A": {"Ge–Ge": 2.447}, "band_gap_eV": {"HSE06": 0.812, "HSE06 with spin–orbit coupling": 0.716}, "HSE06_valleys_above_conduction_edge_eV": {"L": [-0.0, -0.0, 0.0, 0.0], "Γ": [0.09], "Δ": [0.24, 0.24, 0.24], "X": [0.44, 0.44, 0.44]}, "r2SCAN_splitting_of_top_two_valence_bands_eV": 0.0, "structure_before_relaxing": {"cell_A": [[3.995, 0.0, 0.0], [0.0, 5.65, 0.0], [0.0, 0.0, 3.995]], "symbols": ["Ge", "Ge", "Ge", "Ge"], "positions_A": [[0.0, 0.0, 0.999], [0.0, 1.412, 2.996], [1.998, 2.825, 2.996], [1.998, 4.238, 0.999]]}, "structure_after_relaxing": {"cell_A": [[3.995, 0.0, 0.0], [0.0, 5.65, 0.0], [0.0, 0.0, 3.995]], "symbols": ["Ge", "Ge", "Ge", "Ge"], "positions_A": [[0.0, 0.0, 0.999], [0.0, 1.412, 2.996], [1.998, 2.825, 2.996], [1.998, 4.238, 0.999]]}}, "second_layer": {"material": "Al0.9375Ga0.0625As0.9375Sb0.0625", "cell": "one special quasirandom structure of 32 atoms", "unstrained_a_by_Vegards_law_A": 5.696, "mean_strain_in_plane_percent": -0.81, "strain_along_growth_axis_percent": 0.53, "mean_tensile_stress_in_plane_GPa": -1.3, "mean_bond_lengths_A": {"Al–As": 2.449, "Al–Sb": 2.586, "Ga–As": 2.459}, "band_gap_eV": {"HSE06": 1.865, "HSE06 with spin–orbit coupling": 1.766}, "HSE06_valleys_above_conduction_edge_eV": {"X": [0.06, 0.06, 0.0], "Δ": [0.18, 0.18, 0.13], "L": [0.82, 0.82, 0.7, 0.69], "Γ": [0.74]}, "splitting_of_top_two_valence_bands_from_its_parents_under_this_strain_eV": 0.065, "small_cells_own_highest_level_above_the_valence_edge_eV": 0.003, "structure_before_relaxing": {"cell_A": [[7.99, 0.0, 0.0], [0.0, 11.3, 0.0], [0.0, 0.0, 8.095]], "symbols": ["Al", "As", "Al", "As", "Al", "As", "Al", "As", "Al", "As", "Al", "As", "Al", "As", "Al", "As", "Al", "As", "Al", "As", "Al", "As", "Al", "As", "Al", "As", "Al", "As", "Ga", "As", "Al", "Sb"], "positions_A": [[0.0, 0.0, 1.012], [0.0, 1.412, 3.035], [1.998, 2.825, 3.035], [1.998, 4.238, 1.012], [0.0, 0.0, 5.059], [0.0, 1.412, 7.083], [1.998, 2.825, 7.083], [1.998, 4.238, 5.059], [0.0, 5.65, 1.012], [0.0, 7.062, 3.035], [1.998, 8.475, 3.035], [1.998, 9.888, 1.012], [0.0, 5.65, 5.059], [0.0, 7.062, 7.083], [1.998, 8.475, 7.083], [1.998, 9.888, 5.059], [3.995, 0.0, 1.012], [3.995, 1.412, 3.035], [5.993, 2.825, 3.035], [5.993, 4.238, 1.012], [3.995, 0.0, 5.059], [3.995, 1.412, 7.083], [5.993, 2.825, 7.083], [5.993, 4.238, 5.059], [3.995, 5.65, 1.012], [3.995, 7.062, 3.035], [5.993, 8.475, 3.035], [5.993, 9.888, 1.012], [3.995, 5.65, 5.059], [3.995, 7.062, 7.083], [5.993, 8.475, 7.083], [5.993, 9.888, 5.059]]}, "structure_after_relaxing": {"cell_A": [[7.99, 0.0, 0.0], [0.0, 11.3, 0.0], [0.0, 0.0, 8.098]], "symbols": ["Al", "As", "Al", "As", "Al", "As", "Al", "As", "Al", "As", "Al", "As", "Al", "As", "Al", "As", "Al", "As", "Al", "As", "Al", "As", "Al", "As", "Al", "As", "Al", "As", "Ga", "As", "Al", "Sb"], "positions_A": [[0.006, 0.006, 1.012], [0.015, 1.437, 3.017], [1.999, 2.856, 3.022], [1.997, 4.23, 1.012], [0.096, 0.092, 5.061], [0.015, 1.437, 7.105], [1.999, 2.856, 7.101], [1.994, 4.231, 5.061], [0.015, 5.63, 1.012], [0.021, 7.028, 3.021], [1.997, 8.48, 3.033], [1.998, 9.881, 1.012], [-0.0, 5.655, 5.061], [0.021, 7.028, 7.101], [1.997, 8.48, 7.089], [1.997, 9.877, 5.061], [3.989, 0.005, 1.012], [3.98, 1.436, 3.016], [5.991, 2.836, 3.036], [5.993, 4.231, 1.012], [3.898, 0.092, 5.061], [3.98, 1.436, 7.106], [5.991, 2.836, 7.086], [5.996, 4.231, 5.061], [3.98, 5.627, 1.012], [3.974, 7.03, 3.019], [5.993, 8.395, 2.94], [5.992, 9.888, 1.012], [3.995, 5.65, 5.061], [3.974, 7.03, 7.104], [5.993, 8.395, 7.182], [5.992, 9.88, 5.061]]}}, "superlattice_before_relaxing": {"cell_A": [[7.99, 0.0, 0.0], [0.0, 11.3, 0.0], [0.0, 0.0, 32.176]], "symbols": ["Ge", "Ge", "Ge", "Ge", "Ge", "Ge", "Ge", "Ge", "Ge", "Ge", "Ge", "Ge", "Ge", "Ge", "Ge", "Ge", "Ge", "Ge", "Ge", "Ge", "Ge", "Ge", "Ge", "Ge", "Ge", "Ge", "Ge", "Ge", "Ge", "Ge", "Ge", "Ge", "Ge", "Ge", "Ge", "Ge", "Ge", "Ge", "Ge", "Ge", "Ge", "Ge", "Ge", "Ge", "Ge", "Ge", "Ge", "Ge", "Ge", "Ge", "Ge", "Ge", "Ge", "Ge", "Ge", "Ge", "Ge", "Ge", "Ge", "Ge", "Ge", "Ge", "Ge", "Ge", "Al", "As", "Al", "As", "Al", "As", "Al", "As", "Al", "As", "Al", "As", "Al", "As", "Al", "As", "Al", "As", "Al", "As", "Al", "As", "Al", "As", "Al", "As", "Al", "As", "Ga", "As", "Al", "Sb", "Al", "As", "Al", "As", "Al", "As", "Al", "As", "Al", "As", "Al", "As", "Al", "As", "Al", "As", "Al", "As", "Al", "As", "Al", "As", "Al", "As", "Al", "As", "Al", "As", "Ga", "As", "Al", "Sb"], "positions_A": [[7.99, 0.0, 0.999], [7.99, 1.412, 2.996], [1.998, 2.825, 2.996], [1.998, 4.238, 0.999], [7.99, 0.0, 4.994], [7.99, 1.412, 6.992], [1.998, 2.825, 6.992], [1.998, 4.238, 4.994], [7.99, 0.0, 8.989], [7.99, 1.412, 10.987], [1.998, 2.825, 10.987], [1.998, 4.238, 8.989], [7.99, 0.0, 12.984], [7.99, 1.412, 14.982], [1.998, 2.825, 14.982], [1.998, 4.238, 12.984], [7.99, 5.65, 0.999], [7.99, 7.062, 2.996], [1.998, 8.475, 2.996], [1.998, 9.888, 0.999], [7.99, 5.65, 4.994], [7.99, 7.062, 6.992], [1.998, 8.475, 6.992], [1.998, 9.888, 4.994], [7.99, 5.65, 8.989], [7.99, 7.062, 10.987], [1.998, 8.475, 10.987], [1.998, 9.888, 8.989], [7.99, 5.65, 12.984], [7.99, 7.062, 14.982], [1.998, 8.475, 14.982], [1.998, 9.888, 12.984], [3.995, 0.0, 0.999], [3.995, 1.412, 2.996], [5.993, 2.825, 2.996], [5.993, 4.238, 0.999], [3.995, 0.0, 4.994], [3.995, 1.412, 6.992], [5.993, 2.825, 6.992], [5.993, 4.238, 4.994], [3.995, 0.0, 8.989], [3.995, 1.412, 10.987], [5.993, 2.825, 10.987], [5.993, 4.238, 8.989], [3.995, 0.0, 12.984], [3.995, 1.412, 14.982], [5.993, 2.825, 14.982], [5.993, 4.238, 12.984], [3.995, 5.65, 0.999], [3.995, 7.062, 2.996], [5.993, 8.475, 2.996], [5.993, 9.888, 0.999], [3.995, 5.65, 4.994], [3.995, 7.062, 6.992], [5.993, 8.475, 6.992], [5.993, 9.888, 4.994], [3.995, 5.65, 8.989], [3.995, 7.062, 10.987], [5.993, 8.475, 10.987], [5.993, 9.888, 8.989], [3.995, 5.65, 12.984], [3.995, 7.062, 14.982], [5.993, 8.475, 14.982], [5.993, 9.888, 12.984], [0.006, 0.006, 16.993], [0.015, 1.437, 18.998], [1.999, 2.856, 19.002], [1.997, 4.23, 16.993], [0.096, 0.092, 21.042], [0.015, 1.437, 23.085], [1.999, 2.856, 23.081], [1.994, 4.231, 21.042], [0.015, 5.63, 16.993], [0.021, 7.028, 19.001], [1.997, 8.48, 19.014], [1.998, 9.881, 16.993], [7.99, 5.655, 21.042], [0.021, 7.028, 23.082], [1.997, 8.48, 23.07], [1.997, 9.877, 21.042], [3.989, 0.005, 16.993], [3.98, 1.436, 18.997], [5.991, 2.836, 19.016], [5.993, 4.231, 16.993], [3.898, 0.092, 21.042], [3.98, 1.436, 23.087], [5.991, 2.836, 23.067], [5.996, 4.231, 21.042], [3.98, 5.627, 16.993], [3.974, 7.03, 18.999], [5.993, 8.395, 18.92], [5.992, 9.888, 16.993], [3.995, 5.65, 21.042], [3.974, 7.03, 23.084], [5.993, 8.395, 23.163], [5.992, 9.88, 21.042], [0.006, 0.006, 25.091], [0.015, 1.437, 27.096], [1.999, 2.856, 27.1], [1.997, 4.23, 25.091], [0.096, 0.092, 29.14], [0.015, 1.437, 31.183], [1.999, 2.856, 31.179], [1.994, 4.231, 29.14], [0.015, 5.63, 25.091], [0.021, 7.028, 27.099], [1.997, 8.48, 27.112], [1.998, 9.881, 25.091], [7.99, 5.655, 29.14], [0.021, 7.028, 31.18], [1.997, 8.48, 31.168], [1.997, 9.877, 29.14], [3.989, 0.005, 25.091], [3.98, 1.436, 27.095], [5.991, 2.836, 27.114], [5.993, 4.231, 25.091], [3.898, 0.092, 29.14], [3.98, 1.436, 31.184], [5.991, 2.836, 31.165], [5.996, 4.231, 29.14], [3.98, 5.627, 25.091], [3.974, 7.03, 27.097], [5.993, 8.395, 27.018], [5.992, 9.888, 25.091], [3.995, 5.65, 29.14], [3.974, 7.03, 31.182], [5.993, 8.395, 31.261], [5.992, 9.88, 29.14]]}, "superlattice_after_relaxing": {"cell_A": [[7.99, 0.0, 0.0], [0.0, 11.3, 0.0], [0.0, 0.0, 32.176]], "symbols": ["Ge", "Ge", "Ge", "Ge", "Ge", "Ge", "Ge", "Ge", "Ge", "Ge", "Ge", "Ge", "Ge", "Ge", "Ge", "Ge", "Ge", "Ge", "Ge", "Ge", "Ge", "Ge", "Ge", "Ge", "Ge", "Ge", "Ge", "Ge", "Ge", "Ge", "Ge", "Ge", "Ge", "Ge", "Ge", "Ge", "Ge", "Ge", "Ge", "Ge", "Ge", "Ge", "Ge", "Ge", "Ge", "Ge", "Ge", "Ge", "Ge", "Ge", "Ge", "Ge", "Ge", "Ge", "Ge", "Ge", "Ge", "Ge", "Ge", "Ge", "Ge", "Ge", "Ge", "Ge", "Al", "As", "Al", "As", "Al", "As", "Al", "As", "Al", "As", "Al", "As", "Al", "As", "Al", "As", "Al", "As", "Al", "As", "Al", "As", "Al", "As", "Al", "As", "Al", "As", "Ga", "As", "Al", "Sb", "Al", "As", "Al", "As", "Al", "As", "Al", "As", "Al", "As", "Al", "As", "Al", "As", "Al", "As", "Al", "As", "Al", "As", "Al", "As", "Al", "As", "Al", "As", "Al", "As", "Ga", "As", "Al", "Sb"], "positions_A": [[7.992, 0.024, 1.026], [7.987, 1.503, 2.984], [1.998, 2.91, 3.009], [1.998, 4.262, 0.985], [7.989, 0.084, 4.986], [7.991, 1.497, 6.987], [1.998, 2.911, 7.003], [1.998, 4.319, 5.004], [7.99, 0.084, 8.987], [7.991, 1.496, 10.985], [1.998, 2.91, 11.002], [1.998, 4.319, 9.002], [7.989, 0.097, 12.987], [7.987, 1.425, 15.036], [1.998, 2.827, 14.936], [1.998, 4.331, 13.0], [7.998, 5.661, 1.055], [7.988, 7.168, 2.989], [1.998, 8.579, 2.994], [1.999, 9.912, 0.944], [7.991, 5.735, 4.982], [7.991, 7.143, 6.987], [1.998, 8.558, 7.0], [1.998, 9.972, 5.002], [7.991, 5.732, 8.987], [7.991, 7.143, 10.985], [1.998, 8.558, 11.006], [1.998, 9.969, 9.002], [7.992, 5.747, 12.99], [7.986, 7.09, 15.03], [1.997, 8.496, 14.953], [1.998, 9.985, 13.003], [3.993, 0.025, 1.028], [3.998, 1.504, 2.985], [5.993, 2.922, 2.993], [5.992, 4.261, 0.95], [3.996, 0.084, 4.986], [3.994, 1.497, 6.987], [5.993, 2.91, 6.999], [5.993, 4.321, 4.998], [3.996, 0.084, 8.987], [3.995, 1.497, 10.985], [5.993, 2.91, 11.006], [5.993, 4.32, 9.002], [3.996, 0.097, 12.986], [3.999, 1.426, 15.036], [5.993, 2.84, 14.954], [5.993, 4.333, 13.007], [3.988, 5.662, 1.051], [3.998, 7.168, 2.988], [5.993, 8.586, 3.029], [5.992, 9.91, 0.985], [3.994, 5.735, 4.981], [3.995, 7.143, 6.987], [5.993, 8.555, 7.011], [5.993, 9.973, 5.026], [3.994, 5.732, 8.987], [3.995, 7.143, 10.986], [5.993, 8.555, 10.997], [5.993, 9.969, 9.003], [3.994, 5.747, 12.992], [4.0, 7.092, 15.032], [5.993, 8.504, 14.919], [5.993, 9.986, 12.981], [0.002, -0.042, 17.016], [0.019, 1.365, 19.031], [1.999, 2.784, 18.999], [1.997, 4.182, 16.987], [0.097, 0.014, 21.058], [0.014, 1.36, 23.093], [1.999, 2.776, 23.074], [1.994, 4.156, 21.04], [0.006, 5.599, 16.988], [0.024, 6.939, 19.032], [1.997, 8.388, 19.028], [1.998, 9.828, 17.035], [7.99, 5.574, 21.062], [0.02, 6.956, 23.089], [1.997, 8.403, 23.064], [1.997, 9.802, 21.042], [3.993, -0.042, 17.014], [3.977, 1.364, 19.03], [5.991, 2.749, 19.033], [5.993, 4.179, 17.028], [3.898, 0.014, 21.058], [3.981, 1.359, 23.094], [5.991, 2.756, 23.063], [5.996, 4.155, 21.047], [3.989, 5.596, 16.988], [3.971, 6.94, 19.029], [5.993, 8.291, 18.899], [5.993, 9.824, 16.992], [3.995, 5.571, 21.062], [3.975, 6.958, 23.092], [5.994, 8.323, 23.145], [5.992, 9.802, 21.011], [0.006, -0.073, 25.088], [0.013, 1.358, 27.088], [1.999, 2.774, 27.075], [1.997, 4.156, 25.075], [0.098, 0.004, 29.125], [0.018, 1.396, 31.144], [1.999, 2.832, 31.174], [1.993, 4.149, 29.101], [0.014, 5.554, 25.089], [0.02, 6.955, 27.093], [1.997, 8.401, 27.084], [1.998, 9.806, 25.075], [7.99, 5.565, 29.121], [0.021, 6.973, 31.147], [1.996, 8.439, 31.147], [1.997, 9.796, 29.098], [3.989, -0.074, 25.088], [3.981, 1.357, 27.087], [5.991, 2.755, 27.086], [5.993, 4.157, 25.075], [3.897, 0.004, 29.125], [3.977, 1.395, 31.145], [5.991, 2.799, 31.143], [5.996, 4.149, 29.095], [3.981, 5.551, 25.089], [3.975, 6.956, 27.09], [5.993, 8.32, 27.001], [5.992, 9.811, 25.074], [3.995, 5.561, 29.123], [3.975, 6.977, 31.147], [5.995, 8.34, 31.279], [5.992, 9.796, 29.13]]}, "run_times": ["r²SCAN+rVV10 relaxation of a strained layer in VASP, 2 runs (4 to 32 atoms): 65 to 874 s each on 16 vCPUs (Intel Xeon).", "r²SCAN and HSE06 levels of a strained layer in VASP, 2 runs (4 to 32 atoms): 246 to 863 s each on 16 vCPUs (AMD EPYC, Intel Xeon).", "r²SCAN levels of a strained layer, without and with spin–orbit coupling, in VASP, 2 runs (4 to 32 atoms): 62 to 325 s each on 16 vCPUs (AMD EPYC, Intel Xeon).", "r²SCAN relaxation of the superlattice in VASP (128 atoms): 1,780 s on 60 vCPUs (AMD EPYC)."]}